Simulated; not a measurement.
{"material": "amorphous SiO₂/largely crystalline HfO₂ with an oxide layer of 75% Pm and 25% Pb", "family": "dipole layers between amorphous silica and largely crystalline hafnia", "design": {"dopant": "Pm", "codopant": "Pb", "share": 25}, "added_cations_1e14_per_cm2": {"Pb": 1.81, "Pm": 5.44}, "method": "Learned potentials made this structure. NEP89 quenched the two films, and PET-MAD relaxed them, and then, with every mass set to 25 u, melted the middle of the stack at 5000 K, held it at 3200 K for 4.5 ps, cooled it to 1400 K in 9 ps and then to 100 K, and relaxed it. r²SCAN in our DFT code at 500 eV (PAW, Γ point, dipole correction) then relaxed it for up to 12 steps, towards 0.12 eV/Å. Atoms tagged 0 stayed where the potentials put them, and those tagged 2 moved as one body. The undoped stacks' and crystalline oxides' values were calculated beforehand in our DFT code, with the same PAW files. A threshold shift is the vacuum step of a blank, which is the same stack with a layer of HfO₂, less this stack's. The learned potential is poor for open 4f shells, so it melted La in place of Pm, and only the DFT relaxation tells the two apart. There Pm is trivalent, with its 4f electrons held in the core, so their levels are left out of the gap.", "check_against_measurements": "This method missed its check: for six elements, differences between mean shifts were 0.32 V off, where 0.25 was allowed and predicting no change gives 0.44. That supports a large change's direction, and not its size. The other quantities are unchecked. No measured shift was compared for Pb. No measured shift was compared for Pm.", "limits": "There is no silicon channel, gate metal or fixed charge, and the layer was put at the interface by hand. The potentials have no explicit long-range electrostatics. PET-MAD's energies favour large dipoles more than r²SCAN's do, so it probably exaggerates differences between layers. The slab's free faces can set its gap. The melt's height is fixed by an assumed volume for each oxide, which the added thickness mostly repeats.", "note": "This is one small glass. Its step scatters from glass to glass by 0.6 to 1.2 V, depending on the layer, so only the mean of many is a prediction. A state's shares are as our DFT code divides it among the atoms, and another division would give other shares.", "caution": "Some of these results are doubtful; see the notes after them.", "zero_of_the_shifts": "The blank only adds HfO₂ to HfO₂, which should shift nothing, yet its vacuum step lies 0.26 ± 0.05 V from that of the stack with no layer, for an unknown cause. So the zero of these shifts is unsure by about that much, and those from the blank were mostly more negative than the measured ones.", "threshold_shift_of_all_cells_V": {"mean": -0.621, "standard_error": 0.069, "cells": 128, "mean_from_the_stack_with_no_layer": -0.356}, "r2SCAN": {"vacuum_step_hafnia_less_silica_eV": -0.969, "slab_gap_eV": 3.119, "highest_filled_state_shares": {"Si": 0.01, "O": 0.93, "Hf": 0.01, "Pm": 0.04, "Pb": 0.0}, "lowest_empty_state_shares": {"Si": 0.02, "O": 0.35, "Hf": 0.0, "Pm": 0.03, "Pb": 0.6}, "threshold_shift_V": -0.427, "largest_force_left_eV_per_angstrom": 1.122, "dopants": {"Pb": {"effective_coordination_number": 2.68, "oxygen_bond_angstrom": 2.298, "share_of_its_oxygens_on_Si": 1.0, "share_of_its_oxygens_on_Hf": 0.0}, "Pm": {"effective_coordination_number": 5.93, "oxygen_bond_angstrom": 2.383, "share_of_its_oxygens_on_Si": 0.59, "share_of_its_oxygens_on_Hf": 0.52}}, "Si_O_Si_bridges": 38, "oxygens_on_one_Si": 20, "O_O_bonds": 0}, "structure_from_the_learned_potentials": {"cell_angstrom": [10.5, 10.5, 29.0], "elements": "Si O O Si O O O O O O O O O O Si O O O O Si O Si O Si O O O Si O O Si O Si Si O O O O O Si O O Si Si Si Si Si O O O O O O Si Si O O O Si Si Si Si O O O O O O Si Si O O O O Hf O O Hf Hf O O Hf O O O O O Hf Hf O O Hf Hf O O Hf O O O O O Hf O O O Hf Hf Hf O O Hf O O O Hf O O O O O O O O Hf O Hf Hf Hf Hf O O O O O O O O Hf Hf Hf Hf O O O Pm O O Pm O O Pm O O Pb O Pb O O O Pm O Pm Pm", "tags": "1001111100110100100000001010110110011001000101000001100100111100111110012212212222211111122211212111212122211212122211221122112121112212122211111111111111111111111", "positions_angstrom": [[6.051, 5.433, 9.635], [6.033, 1.217, 6.149], [3.886, 8.082, 8.465], [3.522, 0.71, 16.282], [1.194, 6.236, 11.674], [1.814, 7.387, 13.896], [10.11, 0.386, 9.866], [7.644, 5.72, 9.959], [4.447, 2.524, 7.875], [1.002, 2.716, 5.112], [2.154, 4.738, 13.793], [10.492, 1.888, 12.108], [8.086, 0.843, 7.834], [1.428, 7.728, 9.583], [3.244, 1.565, 8.405], [6.092, 9.52, 7.681], [7.751, 3.15, 16.311], [9.304, 9.105, 7.883], [6.905, 5.936, 5.877], [1.547, 9.244, 5.716], [5.449, 5.414, 8.128], [9.769, 4.477, 8.344], [0.288, 3.91, 7.244], [2.596, 6.413, 5.839], [9.147, 9.888, 12.109], [10.462, 9.365, 5.436], [7.912, 9.566, 9.894], [6.982, 0.121, 6.851], [4.967, 10.412, 16.283], [6.213, 3.866, 10.158], [2.14, 1.703, 5.727], [10.133, 7.142, 16.297], [5.629, 7.962, 11.3], [4.805, 9.402, 8.652], [7.857, 9.764, 5.783], [8.921, 3.488, 9.328], [3.047, 1.911, 15.32], [8.753, 5.523, 7.654], [1.642, 5.239, 5.241], [1.172, 5.955, 13.364], [5.622, 3.816, 5.976], [9.032, 7.354, 5.82], [8.516, 5.862, 6.09], [8.493, 8.737, 11.161], [4.952, 2.414, 6.325], [10.37, 0.368, 11.545], [9.152, 8.893, 6.248], [4.192, 6.049, 5.819], [2.104, 0.169, 5.175], [2.278, 7.878, 5.134], [9.487, 4.816, 5.229], [2.746, 1.881, 9.886], [9.623, 7.63, 10.765], [5.515, 5.344, 6.492], [2.284, 7.912, 8.216], [5.227, 9.186, 10.251], [2.138, 6.531, 7.394], [2.01, 1.713, 7.363], [8.91, 10.333, 8.874], [6.575, 4.238, 16.457], [0.373, 6.707, 10.342], [7.849, 4.129, 10.463], [3.814, 0.082, 8.243], [1.738, 9.137, 7.319], [0.144, 5.386, 9.44], [10.174, 5.633, 13.782], [8.271, 3.868, 11.952], [9.934, 9.83, 16.307], [9.134, 8.401, 16.365], [0.465, 4.179, 5.654], [3.65, 2.209, 5.377], [5.266, 6.548, 10.539], [7.304, 10.075, 23.822], [2.056, 3.064, 23.839], [7.507, 8.272, 19.761], [2.057, 10.069, 23.827], [4.5, 6.561, 23.888], [2.346, 8.384, 19.82], [5.929, 3.064, 22.348], [9.744, 3.068, 23.885], [7.304, 3.071, 23.815], [0.684, 10.069, 22.355], [9.746, 6.571, 23.879], [1.631, 5.941, 17.772], [4.382, 6.651, 16.35], [0.918, 10.105, 20.261], [3.544, 2.941, 20.036], [4.943, 2.989, 18.615], [7.813, 4.797, 19.723], [2.056, 6.571, 23.838], [4.5, 3.059, 23.883], [0.686, 3.07, 22.364], [2.289, 4.797, 19.635], [8.694, 10.03, 19.981], [10.069, 4.819, 22.07], [10.302, 6.623, 18.423], [2.093, 8.317, 21.876], [0.206, 2.968, 16.002], [6.166, 10.004, 20.211], [6.216, 1.271, 18.324], [7.341, 8.318, 21.87], [10.301, 2.923, 18.008], [10.067, 8.32, 22.064], [0.907, 3.073, 20.259], [2.096, 4.821, 21.882], [8.599, 8.319, 23.452], [3.348, 1.312, 23.461], [4.942, 10.033, 18.55], [3.451, 6.638, 19.962], [7.342, 4.827, 21.866], [2.197, 1.446, 19.731], [4.499, 10.061, 23.886], [6.2, 6.55, 20.126], [9.746, 10.069, 23.878], [8.596, 1.319, 23.45], [7.339, 1.32, 21.864], [1.178, 10.214, 12.26], [8.892, 1.177, 18.013], [10.068, 1.322, 22.066], [4.813, 1.312, 22.064], [3.439, 10.188, 19.925], [6.271, 3.164, 20.143], [4.818, 4.815, 22.073], [3.348, 8.311, 23.461], [7.77, 8.561, 15.547], [4.838, 6.66, 18.474], [8.596, 4.819, 23.453], [10.174, 10.086, 18.581], [5.93, 10.065, 22.353], [0.904, 1.105, 18.189], [8.852, 8.346, 18.036], [0.96, 8.477, 18.32], [2.092, 1.324, 21.876], [4.816, 8.313, 22.07], [8.766, 3.003, 19.764], [7.306, 6.57, 23.832], [6.601, 4.94, 17.99], [0.687, 6.57, 22.361], [5.935, 6.565, 22.358], [3.351, 4.812, 23.466], [7.657, 1.33, 19.77], [9.465, 4.814, 18.226], [6.172, 8.355, 18.206], [0.924, 6.506, 20.191], [8.884, 3.826, 14.172], [3.999, 4.783, 18.394], [2.348, 10.112, 16.027], [7.518, 0.779, 16.06], [3.643, 1.291, 17.901], [1.774, 3.467, 18.081], [2.69, 4.126, 16.049], [4.883, 8.021, 12.739], [8.743, 6.616, 19.891], [1.56, 3.218, 11.113], [8.893, 1.409, 14.502], [2.558, 8.499, 11.972], [6.797, 5.268, 15.223], [7.198, 8.022, 11.798], [5.157, 3.416, 16.513], [2.14, 7.81, 16.251], [3.654, 8.403, 18.179], [5.91, 7.367, 14.844], [0.607, 0.952, 14.767]]}, "structure_after_r2SCAN": {"cell_angstrom": [10.5, 10.5, 29.0], "elements": "Si O O Si O O O O O O O O O O Si O O O O Si O Si O Si O O O Si O O Si O Si Si O O O O O Si O O Si Si Si Si Si O O O O O O Si Si O O O Si Si Si Si O O O O O O Si Si O O O O Hf O O Hf Hf O O Hf O O O O O Hf Hf O O Hf Hf O O Hf O O O O O Hf O O O Hf Hf Hf O O Hf O O O Hf O O O O O O O O Hf O Hf Hf Hf Hf O O O O O O O O Hf Hf Hf Hf O O O Pm O O Pm O O Pm O O Pb O Pb O O O Pm O Pm Pm", "tags": "1001111100110100100000001010110110011001000101000001100100111100111110012212212222211111122211212111212122211212122211221122112121112212122211111111111111111111111", "positions_angstrom": [[6.069, 5.389, 9.618], [6.033, 1.217, 6.149], [3.886, 8.082, 8.465], [3.77, 0.428, 15.489], [1.358, 6.26, 11.526], [1.205, 7.847, 13.485], [10.113, 0.449, 9.775], [7.653, 5.562, 10.052], [4.447, 2.524, 7.875], [1.002, 2.716, 5.112], [2.125, 5.526, 14.052], [10.439, 2.186, 11.788], [8.086, 0.843, 7.834], [1.371, 7.778, 9.536], [3.244, 1.565, 8.405], [6.092, 9.52, 7.681], [7.823, 2.841, 15.638], [9.304, 9.105, 7.883], [6.905, 5.936, 5.877], [1.547, 9.244, 5.716], [5.449, 5.414, 8.128], [9.769, 4.477, 8.344], [0.288, 3.91, 7.244], [2.596, 6.413, 5.839], [9.252, 9.923, 11.983], [10.462, 9.365, 5.436], [7.926, 9.553, 9.868], [6.982, 0.121, 6.851], [5.264, 10.232, 15.487], [6.113, 3.787, 9.991], [2.14, 1.703, 5.727], [10.305, 6.806, 15.62], [5.636, 7.965, 11.242], [4.805, 9.402, 8.652], [7.857, 9.764, 5.783], [8.883, 3.427, 9.224], [3.148, 1.675, 14.654], [8.753, 5.523, 7.654], [1.642, 5.239, 5.241], [0.941, 6.241, 13.162], [5.622, 3.816, 5.976], [9.032, 7.354, 5.82], [8.516, 5.862, 6.09], [8.531, 8.742, 11.132], [4.952, 2.414, 6.325], [10.33, 0.578, 11.438], [9.152, 8.893, 6.248], [4.192, 6.049, 5.819], [2.104, 0.169, 5.175], [2.278, 7.878, 5.134], [9.487, 4.816, 5.229], [2.713, 1.868, 9.869], [9.624, 7.586, 10.762], [5.515, 5.344, 6.492], [2.284, 7.912, 8.216], [5.246, 9.21, 10.234], [2.138, 6.531, 7.394], [2.01, 1.713, 7.363], [8.911, 10.342, 8.853], [6.687, 3.979, 15.739], [0.386, 6.691, 10.295], [7.752, 3.906, 10.364], [3.814, 0.082, 8.243], [1.738, 9.137, 7.319], [0.148, 5.345, 9.444], [10.056, 5.468, 13.182], [7.955, 3.34, 11.804], [10.164, 9.505, 15.678], [9.345, 8.097, 15.66], [0.465, 4.179, 5.654], [3.65, 2.209, 5.377], [5.323, 6.55, 10.481], [7.438, 9.769, 23.062], [2.19, 2.758, 23.079], [7.661, 7.975, 19.003], [2.191, 9.763, 23.067], [4.634, 6.255, 23.128], [2.531, 8.115, 19.072], [6.063, 2.758, 21.588], [9.878, 2.762, 23.125], [7.438, 2.765, 23.056], [0.818, 9.763, 21.596], [9.88, 6.265, 23.119], [1.792, 5.554, 17.088], [4.518, 6.326, 15.704], [1.084, 9.823, 19.492], [3.729, 2.591, 19.341], [5.088, 2.66, 17.891], [7.952, 4.518, 18.984], [2.19, 6.265, 23.078], [4.634, 2.753, 23.123], [0.82, 2.764, 21.604], [2.459, 4.521, 18.939], [8.837, 9.731, 19.238], [10.203, 4.513, 21.31], [10.455, 6.302, 17.713], [2.226, 8.011, 21.116], [0.423, 2.85, 15.394], [6.301, 9.673, 19.444], [6.402, 0.963, 17.587], [7.475, 8.012, 21.111], [10.468, 2.651, 17.39], [10.201, 8.014, 21.304], [0.996, 2.73, 19.499], [2.23, 4.515, 21.123], [8.733, 8.013, 22.693], [3.482, 1.006, 22.701], [5.111, 9.728, 17.784], [3.607, 6.353, 19.237], [7.476, 4.521, 21.107], [2.356, 1.167, 18.924], [4.633, 9.755, 23.126], [6.361, 6.258, 19.39], [9.879, 9.763, 23.119], [8.729, 1.013, 22.69], [7.473, 1.014, 21.104], [1.201, 10.61, 12.218], [9.089, 0.908, 17.305], [10.202, 1.016, 21.306], [4.947, 1.006, 21.304], [3.603, 9.914, 19.156], [6.427, 2.87, 19.386], [4.952, 4.509, 21.313], [3.482, 8.005, 22.701], [7.979, 8.372, 14.876], [4.997, 6.349, 17.758], [8.73, 4.513, 22.693], [10.349, 9.766, 17.856], [6.064, 9.759, 21.593], [1.084, 0.762, 17.318], [9.034, 8.036, 17.326], [1.158, 8.142, 17.576], [2.226, 1.018, 21.116], [4.95, 8.007, 21.31], [8.91, 2.72, 19.054], [7.44, 6.264, 23.072], [6.742, 4.703, 17.26], [0.821, 6.264, 21.601], [6.069, 6.259, 21.598], [3.485, 4.506, 22.706], [7.822, 1.041, 19.034], [9.589, 4.514, 17.511], [6.352, 8.039, 17.407], [1.073, 6.181, 19.461], [9.102, 3.474, 13.727], [4.153, 4.468, 17.716], [2.7, 9.728, 15.224], [7.716, 0.479, 15.432], [3.84, 0.964, 17.133], [2.015, 3.056, 17.469], [2.868, 3.91, 15.556], [4.817, 7.958, 12.632], [8.9, 6.325, 19.17], [1.989, 3.2, 11.432], [9.176, 1.141, 14.03], [2.469, 8.78, 11.868], [6.97, 5.034, 14.554], [7.201, 8.066, 11.802], [5.255, 3.185, 15.808], [2.345, 7.412, 15.585], [3.833, 8.104, 17.445], [6.142, 7.128, 14.366], [0.842, 0.686, 14.533]]}, "notes_on_the_results": {"known_limit": "Where our DFT code holds a lanthanide's 4f shell in the core, it uses pslibrary's PAW files with an added f projector. That projector was set by agreement with VASP, so a repeat in VASP isn't wholly independent. "}, "run_times": ["melt and quench of 2 cells with the learned potential PET-MAD, 64 runs (163 atoms): 2,333 to 4,987 s each on 4 vCPUs (AMD EPYC, Intel Xeon).", "r²SCAN relaxation in our DFT code, 128 runs (163 atoms): 156 to 1,598 s each on 16 vCPUs (AMD EPYC, Intel Xeon).", "HSE06 single point in our DFT code, 4 runs (163 atoms): 1,265 to 1,348 s each on 16 vCPUs (AMD EPYC, Intel Xeon)."]}